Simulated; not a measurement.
{"material": "amorphous As₂₉Se₅₃Te₁₈", "family": "selector and phase-change alloys", "design": {"base": "Se", "second": "As", "second_percent": 29, "third": "Te", "third_percent": 18, "fourth": null, "fourth_percent": 0}, "nominal_atomic_percent": {"As": 29.0, "Se": 53.0, "Te": 18.0}, "method": "One cell of this glass, which learned potentials quenched from the melt and DFT then relaxed. One cell's values scatter about the glass's. The melts were cooled under a load, which was chosen to bring six trial glasses near their measured densities. So fast a quench leaves more disorder than a real glass has, and the composition may really crystallise or unmix. VASP then calculated the cells in r²SCAN+rVV10 at one k-point, without spin. A cell counts as relaxed if no force is over 0.15 eV/Å. A learned potential proposes how the ions follow a strain or a field, and directions in which it slides are pinned. That can leave one cell's modulus a fifth too high. The moduli are Voigt's averages, an upper bound. Neighbours are counted within 0.4 Å of the sum of their covalent radii but not across four-membered rings, and their means are over the atoms. The mean bond length averages each kind of bond's median. The formation energy is from the elements' crystals and molecules, whose runs had their own cutoff and k-meshes, with no correction. The electrons' responses are plain r²SCAN's. The spectrum is of independent electrons on a finer mesh, with the empty bands raised by HSE06's shift. Tauc's line is fitted where α is 100,000 to 400,000 per cm. The index is at 1550 nm, from that spectrum alone. The index leaves out the defects' absorption, below the Tauc gap or under 0.25 eV in r²SCAN. A nearly gapless cell's index can be a fifth from the others'.", "check_against_measurements": {"summary": "Against measurements on chalcogenide films and glasses, this method's mean error, and its root-mean-square error in a change, were: density 3% low and 4% (32 cases, and 1 with no value); Young's modulus 14% low and 20% (32 cases); index 7% high and 11% (18 cases); dielectric constant κ 4% high and 24% (8 cases, and 2 with no value); Tauc gap 22% low and 29% (27 cases). Over amorphous materials of all sorts, they were 1% high and 2% for 50 bond lengths, and 1% high and 13% for 53 coordination numbers. Between like materials the Tauc gap did no better than predicting no change. There were too few cases to judge dielectric constant κ. No formation energy or thermal conductivity was compared.", "properties": {"density": {"bar": "met", "least_change_taken_as_resolved": "10%"}, "Young's modulus": {"bar": "missed, with an error in a change of 20%, against a bar of 13% and 44% for predicting no change", "least_change_taken_as_resolved": "22%"}, "refractive index": {"bar": "missed, with an error in a change of 11%, against a bar of 3.5% and 22% for predicting no change", "least_change_taken_as_resolved": "13%"}, "mean bond length": {"bar": "missed, with an error in a change of 2.7% among films, against a bar of 2% and 22% for predicting no change", "least_change_taken_as_resolved": "4%"}, "mean coordination number": {"bar": "missed, with an error in a change of 13% (15% among films), against a bar of 10% and 69% for predicting no change", "least_change_taken_as_resolved": "17%"}}, "failed": {"Tauc gap, between like materials": "an error in a change of 29%, against a bar of 9% and 24% for predicting no change"}}, "atoms_in_the_cell": {"As": 30, "Se": 54, "Te": 18}, "density_g_per_cm3": 4.686, "youngs_modulus_gpa": 15.714, "mean_coordination": 2.314, "mean_bond_length_angstrom": 2.48, "formation_energy_ev_per_atom": -0.004, "bulk_modulus_gpa": 12.668, "shear_modulus_gpa": 6.075, "failures": [], "structure_from_the_learned_potential": {"cubic_cell_side_angstrom": 14.547, "positions_angstrom": {"As": [[4.601, 5.799, 13.631], [11.731, 2.641, 4.05], [6.003, 3.833, 10.741], [8.154, 7.506, 1.174], [2.88, 12.514, 0.258], [1.437, 12.334, 9.508], [10.212, 3.646, 2.32], [5.391, 3.699, 7.42], [3.691, 3.025, 4.483], [11.321, 6.334, 10.463], [5.403, 4.006, 1.556], [7.498, 13.53, 11.221], [10.016, 3.355, 8.807], [11.496, 12.513, 13.604], [3.508, 9.23, 2.984], [14.442, 3.205, 1.959], [1.3, 3.879, 13.321], [9.428, 5.542, 5.89], [6.038, 10.585, 0.729], [14.046, 5.531, 8.247], [12.652, 6.551, 5.239], [13.091, 11.512, 10.738], [7.314, 11.962, 8.107], [8.171, 11.177, 4.803], [10.41, 12.297, 2.594], [10.406, 5.736, 13.624], [3.728, 6.545, 10.616], [0.583, 3.66, 5.542], [8.978, 10.453, 11.511], [0.441, 0.674, 11.685]], "Se": [[9.97, 11.29, 0.438], [9.2, 6.314, 11.595], [3.715, 3.52, 13.248], [12.087, 10.371, 12.588], [12.572, 6.518, 12.47], [7.885, 2.329, 11.099], [12.916, 8.295, 3.616], [0.549, 0.04, 9.341], [4.42, 2.632, 9.385], [10.404, 0.811, 4.847], [6.78, 5.098, 8.799], [5.311, 9.16, 8.647], [0.74, 3.004, 11.145], [10.044, 5.734, 3.552], [3.762, 10.299, 14.472], [5.876, 9.661, 2.983], [0.739, 1.92, 0.022], [2.811, 7.145, 12.774], [11.809, 3.895, 10.304], [14.476, 7.29, 6.661], [10.353, 0.979, 8.637], [5.623, 8.076, 10.681], [4.673, 13.898, 13.993], [6.796, 8.664, 14.022], [6.921, 14.156, 8.934], [2.271, 7.87, 9.273], [10.702, 7.572, 6.298], [5.42, 11.806, 6.503], [12.761, 4.7, 1.362], [8.053, 12.839, 3.056], [13.318, 9.59, 9.315], [7.219, 2.297, 6.784], [9.692, 12.63, 10.722], [7.931, 2.579, 2.991], [9.081, 12.562, 6.571], [12.542, 0.447, 11.573], [6.599, 4.43, 3.608], [10.276, 10.297, 3.913], [0.767, 11.643, 11.686], [6.653, 11.289, 11.554], [1.272, 3.944, 7.816], [2.139, 5.03, 4.301], [3.744, 2.337, 2.23], [13.094, 1.272, 2.562], [10.411, 7.778, 0.309], [7.874, 5.394, 0.182], [0.466, 6.618, 10.178], [3.157, 8.759, 5.345], [4.08, 6.041, 1.421], [3.712, 12.988, 2.483], [11.105, 3.998, 6.726], [13.594, 12.915, 0.307], [2.489, 11.358, 3.601], [1.804, 1.605, 5.122]], "Te": [[9.384, 9.153, 9.25], [13.774, 13.155, 4.555], [13.568, 11.233, 2.162], [0.516, 7.608, 2.368], [11.522, 10.685, 7.806], [11.592, 2.2, 13.138], [12.04, 0.374, 6.766], [4.171, 14.018, 6.481], [14.23, 9.056, 0.222], [4.474, 6.632, 5.671], [8.186, 14.345, 14.378], [14.141, 11.191, 6.359], [7.381, 2.294, 13.652], [6.675, 8.069, 6.774], [6.024, 0.897, 5.005], [3.959, 0.282, 11.723], [10.711, 0.701, 0.797], [3.975, 12.698, 9.99]]}}, "structure_relaxed_by_dft": {"cubic_cell_side_angstrom": 14.615, "positions_angstrom": {"As": [[4.683, 5.569, 13.709], [11.853, 2.594, 4.125], [6.012, 3.917, 10.895], [7.978, 7.644, 1.345], [2.824, 12.528, 14.317], [1.447, 12.476, 9.559], [10.231, 3.623, 2.449], [5.446, 3.894, 7.573], [3.559, 3.133, 4.723], [11.444, 6.856, 10.903], [5.413, 3.686, 1.71], [7.628, 13.643, 11.229], [10.279, 3.859, 8.905], [11.702, 12.837, 13.818], [3.459, 8.966, 2.464], [0.321, 2.86, 2.106], [1.581, 3.662, 13.642], [9.845, 5.779, 5.944], [5.991, 10.77, 0.466], [14.052, 5.878, 8.241], [13.239, 6.665, 5.101], [13.018, 11.486, 10.607], [7.357, 11.958, 8.15], [8.148, 11.054, 4.794], [10.227, 12.552, 2.631], [10.089, 5.743, 13.973], [3.671, 6.609, 10.629], [0.402, 3.493, 5.859], [9.053, 10.471, 11.457], [0.656, 0.756, 11.73]], "Se": [[10.125, 11.514, 0.442], [9.264, 6.668, 11.861], [3.954, 3.211, 13.476], [12.0, 10.313, 12.49], [12.769, 6.538, 13.016], [7.95, 2.478, 11.184], [13.587, 8.15, 3.207], [0.878, 0.209, 9.378], [4.412, 2.784, 9.48], [10.54, 0.823, 5.048], [6.808, 5.244, 9.014], [5.257, 9.211, 8.744], [0.892, 3.126, 11.403], [10.275, 5.738, 3.554], [3.843, 10.359, 14.057], [5.472, 10.209, 2.762], [0.88, 1.609, 0.076], [2.786, 6.808, 12.91], [12.064, 4.46, 10.501], [0.256, 7.522, 6.658], [10.391, 1.441, 8.872], [5.524, 8.169, 10.828], [4.669, 14.06, 14.168], [6.802, 8.675, 14.109], [7.045, 14.173, 8.94], [2.145, 8.136, 9.576], [11.254, 7.742, 6.05], [5.471, 11.768, 6.538], [13.46, 4.616, 1.216], [7.722, 12.616, 3.036], [13.325, 9.643, 9.138], [7.22, 2.389, 6.995], [9.861, 12.681, 10.816], [8.161, 2.528, 3.163], [9.046, 12.55, 6.484], [12.816, 0.568, 11.438], [6.665, 4.269, 3.714], [10.356, 10.499, 3.865], [0.563, 11.796, 11.665], [6.772, 11.401, 11.587], [1.102, 4.129, 8.059], [1.752, 4.873, 4.399], [3.723, 2.161, 2.526], [13.187, 1.257, 2.544], [10.311, 7.767, 0.618], [7.845, 5.446, 0.367], [0.345, 6.794, 10.296], [3.032, 8.759, 4.836], [4.2, 5.794, 1.46], [2.781, 12.733, 2.127], [11.383, 4.11, 6.769], [13.808, 12.573, 0.394], [1.727, 10.724, 2.598], [1.919, 1.591, 5.621]], "Te": [[9.387, 9.18, 9.176], [14.114, 13.536, 4.794], [13.158, 11.829, 2.747], [0.322, 6.681, 1.626], [11.507, 10.849, 7.691], [11.624, 2.196, 12.926], [12.046, 0.541, 7.11], [4.212, 13.969, 6.68], [13.697, 8.839, 13.809], [4.278, 6.702, 5.681], [8.227, 14.379, 14.413], [14.174, 11.354, 6.393], [7.559, 2.344, 13.747], [6.472, 7.972, 6.826], [5.858, 1.03, 5.285], [4.313, 0.131, 11.691], [10.83, 0.59, 0.536], [3.956, 12.39, 10.371]]}}, "run_times": ["melt and quench on a learned NEP in LAMMPS, and an anneal on PET-MAD-S 1.6, 6 runs (98 to 102 atoms): 1,160 to 1,235 s each on 4 vCPUs (AMD EPYC).", "r²SCAN+rVV10 relaxation in VASP, 6 runs (98 to 102 atoms): 1,445 to 2,760 s each on 16 vCPUs (AMD EPYC, Intel Xeon).", "r²SCAN response to a field in VASP, 3 runs (98 to 102 atoms): 1,243 to 1,997 s each on 16 vCPUs (Intel Xeon).", "r²SCAN+rVV10 force constants in VASP, 3 runs (98 to 102 atoms): 522 to 810 s each on 16 vCPUs (AMD EPYC, Intel Xeon).", "r²SCAN+rVV10 elastic constants in VASP, with no result: 854 s on 16 vCPUs (Intel Xeon).", "HSE06 levels in VASP, 4 runs (98 to 102 atoms): 160 to 257 s each on 16 vCPUs (AMD EPYC, Intel Xeon).", "r²SCAN optical spectrum in VASP, 4 runs (98 to 102 atoms): 516 to 739 s each on 16 vCPUs (AMD EPYC, Intel Xeon).", "r²SCAN+rVV10 elastic constants in VASP, 5 runs (98 to 102 atoms): 639 to 1,255 s each on 16 vCPUs (AMD EPYC, Intel Xeon).", "r²SCAN response to a field in VASP, with no result: 102 s on 16 vCPUs (Intel Xeon)."]}